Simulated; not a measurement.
{"formula": "Sc39N34", "space_group": "P-3m1", "property": "orbital make-up of the electronic states", "method": {"name": "r²SCAN, with Löwdin's projections of the states", "program": "our DFT code", "known_error": "In our tests on 61 crystals, our DFT code and VASP agreed within 0.05 eV on a centre and 1 point on a share nine times in ten, but another choice of orbitals often changes a share by 10 to 60% of itself, and typically moves a centre by 0.1 eV, or by 0.3 for an early metal's d and 0.7 for a metal's p."}, "notes": ["Our DFT code projects the states on free atoms' orbitals, made orthogonal by Löwdin's method, and our own script averages over energy, so counts and shares are approximate.", "A shell's centre is the mean energy of the middle 80% of its filled states, over all its element's atoms, and its marks are the means around their 10% and 90% points. Its count includes its share of the bonds, so a formally empty shell has one too.", "What a shell has below the lowest energy that is counted, as in the 2s bands of N, O and F, is left out, so its count can be short.", "Energies are from the Fermi level, and states are counted down to −12 eV. A shell may have gaps between its marks, so its centre is a mean and needn't be a level. Weight in a distant band can pull a mark far out, and the centre too.", "Densities of states are of both spins, and are converged to about 5%, except beside narrow peaks and in dips. Those at the Fermi level are averaged over about 0.1 eV, so beside a steep edge they take in its tail.", "The rest of the states lies in shells that aren't named, such as most elements' outer s, or in no orbital, as between the atoms. Most metals' empty p shells aren't projected on, so their neighbours' counts and shares take in part of that weight.", "The d shell of Sc is wide enough to take in part of the neighbours' states, so its weight in the filled states and at the Fermi level can be too high."], "values": {"filled_shells": {"Sc 3d": {"electrons_per_atom": 1.5, "centre_eV": -3.04, "lower_mark_eV": -4.8, "upper_mark_eV": -0.8}, "N 2p": {"electrons_per_atom": 4.3, "centre_eV": -3.35, "lower_mark_eV": -4.8, "upper_mark_eV": -1.9}}, "states_at_the_fermi_level_per_eV_per_atom": 0.16, "mean_states_per_eV_per_atom_in_ranges_from_the_fermi_level": {"−1.5 to 0 eV": 0.16, "−0.3 to 0 eV": 0.12, "0 to 0.3 eV": 0.19, "0 to 1.5 eV": 0.26}, "shares_at_the_fermi_level_percent": {"Sc 3d": 91, "N 2p": 5, "the rest": 5}, "states_at_the_fermi_level_per_eV_per_atom_of_its_element": {"Sc 3d": 0.27, "N 2p": 0.015}}, "structure": {"cell": {"a": 3.19, "c": 101.97}, "sites": [["Sc", "1a", 0, 0, 0], ["Sc", "2c", 0, 0, 0.0763], ["Sc", "2c", 0, 0, 0.1526], ["Sc", "2c", 0, 0, 0.2288], ["Sc", "2c", 0, 0, 0.3049], ["Sc", "2c", 0, 0, 0.3842], ["Sc", "2c", 0, 0, 0.4618], ["Sc", "2d", "1/3", "2/3", 0.0254], ["Sc", "2d", "1/3", "2/3", 0.1017], ["Sc", "2d", "1/3", "2/3", 0.178], ["Sc", "2d", "1/3", "2/3", 0.2542], ["Sc", "2d", "1/3", "2/3", 0.33], ["Sc", "2d", "1/3", "2/3", 0.4086], ["Sc", "2d", "1/3", "2/3", 0.4858], ["Sc", "2d", "1/3", "2/3", 0.5669], ["Sc", "2d", "1/3", "2/3", 0.6449], ["Sc", "2d", "1/3", "2/3", 0.7204], ["Sc", "2d", "1/3", "2/3", 0.7966], ["Sc", "2d", "1/3", "2/3", 0.8729], ["Sc", "2d", "1/3", "2/3", 0.9491], ["N", "2c", 0, 0, 0.0382], ["N", "2c", 0, 0, 0.1145], ["N", "2c", 0, 0, 0.1908], ["N", "2c", 0, 0, 0.2672], ["N", "2c", 0, 0, 0.3442], ["N", "2c", 0, 0, 0.4218], ["N", "2d", "1/3", "2/3", 0.0636], ["N", "2d", "1/3", "2/3", 0.1399], ["N", "2d", "1/3", "2/3", 0.2163], ["N", "2d", "1/3", "2/3", 0.2927], ["N", "2d", "1/3", "2/3", 0.5262], ["N", "2d", "1/3", "2/3", 0.6046], ["N", "2d", "1/3", "2/3", 0.6817], ["N", "2d", "1/3", "2/3", 0.7583], ["N", "2d", "1/3", "2/3", 0.8346], ["N", "2d", "1/3", "2/3", 0.911], ["N", "2d", "1/3", "2/3", 0.9873]], "relaxed_in": "r²SCAN", "starting_structure": "a calculated one from the Materials Project"}, "ground_state": {"method": "r²SCAN", "program": "our DFT code", "energy_above_hull_meV_per_atom": 17, "magnetic_order": "none"}, "notes_on_the_results": {"notes": ["Within 1.5 eV of the Fermi level the density of states, per eV and atom and averaged over about 0.1 eV, is highest (0.33) at the lower end of that range. Within 1.5 eV of the Fermi level it is lowest (0.090) at −0.40 eV."]}, "run_times": {"this_property": ["Our DFT code, r²SCAN single point with density of states (73 atoms, 507 k-points, 1,728-point k-mesh for the density of states): 43 min on 16 vCPUs (Intel Xeon)."]}}